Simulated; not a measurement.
{"property": "binding of a point defect to a dislocation", "host": "InP", "host_structure": "zinc-blende", "dislocation": "90° Shockley partial", "burgers_vector": "1/6⟨112⟩, 2.41 Å long", "line": "⟨110⟩", "glide_plane": "{111}", "core": "P core", "form": "glide set, with the double-period reconstruction", "defect": "Fe in place of In", "series": ["Substitutes for In, and its vacancy, at the 90° Shockley partial (P core; double period) in InP, by defect", "Fe in place of In at the dislocations of InP, by dislocation"], "definition": "The defect's energy in the perfect crystal less that at its best place found at the core, each over the same cell without it, so that a positive value means attraction. The defect is defined by the atoms added and removed, and may take any shape. The main value has the Fermi level at the middle of each method's own gap, and on each side the charge that HSE06 makes stable there, among those found. The cores' own bands keep their filling.", "cell": "A periodic cell of 576 atoms, 16.7 Å long along the line, has two straight dislocations of opposite sign, joined by a ribbon of intrinsic stacking fault. Each lies 20 Å from the nearest other, and the cell was strained to cancel its mean stress, except along the line. The two cores are chemically unlike, and can carry opposite charges, which shifts each one's electrostatic potential. One dislocation takes the defect.", "method": "Plane-wave PAW DFT in our DFT code, at 0 K, with no vibrations or spin–orbit coupling. Every run has a cutoff of 330 eV (the middle of its fade, and below the program's default for many elements) and Gaussian smearing of 0.01 eV. r²SCAN relaxed the structures, at its own lattice. The values in HSE06 and a dielectric-dependent r²SCAN hybrid (10.3% exact exchange, which is 1/ε∞ in r²SCAN) are single points on those. Each supercell's energy follows our DFT code's search for lower electronic states, magnetic ones included. The reference is a perfect supercell of 576 atoms with the same length along the line. Forces are under 0.02 eV/Å, at the k-point (¼, ¼, ¼). Charged cells have Kumagai and Oba's correction, with r²SCAN's static permittivity (a mean of 12.7), and the two cells are aligned by the potential at the atoms farthest from the cores. A charge counts only where our own test finds its carriers bound to the defect, and not spread through the cell or along a core. A carrier that only a hybrid's own relaxation would trap is missed.", "search": "At the core the learned potential PET-OMat made 65 relaxations, from unlike sites and from random leaps. At each charge of the main search another learned potential relaxed 45 starts. DFT relaxed 17 structures: the lowest of those and some sites picked for their strain or bonding, and at other charges its own lowest and some with a bond opened. The perfect crystal was searched likewise, with 3 in DFT.", "known_errors": "This kind of calculation missed its small check against measurements. In Si, r²SCAN binds neutral O 44% and neutral B 90% more strongly than measured, and neutral Au 53% more weakly, though measurements average over sites. A weaker check of sites, mostly against images of nitride alloys, passed with 9 of 10: in eight cases in GaN, AlN and diamond (four from one experiment) r²SCAN puts the solute on the observed side of the core, as its size alone would, and in GaN it picks the dislocation that gathers more Al, but not the one that gathers more Mg. Binding energies in other hosts, and the charge levels, are unchecked. In 15 repeats, a cell with 1.8 times the atoms changed r²SCAN's binding by 0.025 eV (3%) on average, and by up to 0.08 eV (20%) for a charged dopant in GaAs. In 5, a longer line changed it by 0.016 eV (1%) on average. In 29 random cases, two searches from different seeds, one twice as wide and neither with exchanges of atoms, gave main values within 0.05 eV in 25. For a vacancy and an interstitial in SiC they differed by 0.6 and 0.7 eV (19 and 66%). In 6 cases the energy at some charge differed by over 0.1 eV, so the other charges and the levels are less sure. On 67 bindings in 14 semiconductors, r²SCAN in VASP differed by 0.024 eV (2%) on average, and at most by 0.18 eV (43%), for Cu in InP. That leaves out five in which VASP ended in another spin state, and those in which it gave no value. In 58 tests of r²SCAN, PBEsol and RPBE on small cells, these settings gave forces within 0.5% of those at 600 eV with the default cores.", "doubts": ["A charged defect's binding here includes the electrostatic potential of a charged line, which depends on the distance to the other core, and in a real crystal on its screening."], "charge": {"at_the_core": -1, "in_the_perfect_crystal": -1}, "binding_energy_eV": {"r²SCAN": 0.52, "HSE06": 0.56, "dielectric-dependent r²SCAN hybrid": 0.55}, "agreement": "All find attraction. They span 0.04 eV, or 7% of their mean size.", "by_charge": {"+1": {"r²SCAN at the core": "leaves holes in a band", "r²SCAN in the perfect crystal": "leaves holes in a band"}, "0": {"r²SCAN at the core": "4 P at 2.33–2.35 Å, 5.0 μB", "r²SCAN in the perfect crystal": "4 P at 2.37–2.38 Å, 5.0 μB", "binding_eV": {"r²SCAN": 0.23, "HSE06": 0.21}}, "−1": {"r²SCAN at the core": "4 P at 2.39–2.47 Å, 4.0 μB", "r²SCAN in the perfect crystal": "4 P at 2.38–2.39 Å, 4.0 μB", "binding_eV": {"r²SCAN": 0.52, "HSE06": 0.56}}, "−2": {"r²SCAN at the core": "4 P at 2.33–2.43 Å, 3.0 μB, but not stable while the clean core is neutral, so the core itself may hold these carriers", "r²SCAN in the perfect crystal": "not calculated"}}, "charge_levels": {"about": "Transitions between the charges that count, in eV above the perfect crystal's valence edge, so with no shallow, hydrogen-like ones. HSE06 has only the charges that r²SCAN makes stable in or near its gap, at the core or in the crystal. The core's are given only within the window in which the clean core stays neutral, as judged by the clean array's bands and by opening a bond to trap two carriers. Here it's narrowed by a deeper trap, which separate runs found by relaxing a guest's charged form without the guest.", "r²SCAN": {"crystal's_gap": 1.03, "in_the_perfect_crystal": {"0/−1": 0.71}, "window": [0.49, 0.97], "at_the_core": "none found", "binding_eV_with_the_Fermi_level_at_the_window's_ends": [0.3, 0.52]}, "HSE06": {"crystal's_gap": 1.36, "in_the_perfect_crystal": {"0/−1": 0.62}, "window": [0.55, 1.23], "at_the_core": "none found", "binding_eV_with_the_Fermi_level_at_the_window's_ends": [0.49, 0.56]}}, "by_place": {"about": "r²SCAN's binding at each unlike place that it relaxed, with the charge 0 there and in the perfect crystal. It leaves out 4 where the defect didn't hold that charge or the other dislocation changed, which may be lower.", "columns": ["x from the core's middle (Å)", "y", "the clean site's volume (% over the crystal's)", "nearest atoms", "binding (eV)"], "rows": [[-2.3, -6.1, -3.4, "4 P at 2.33–2.35 Å", 0.23], [-11.9, -9.3, 0.0, "4 P at 2.37–2.38 Å", 0.01, "between the dislocations"]]}, "structures_in_r²SCAN": {"about": "Of the main states. Atoms are given in Å from the guest, with z along the line, and at the core y normal to {111}. The crystal's nearest neighbours are 2.56 Å apart. A Löwdin charge depends on its basis, and suits only a comparison of the two places.", "clean_core": {"period_ang": 8.35, "in_8.35_ang_of_line": {"rings_of_3_4_5_or_7_atoms": {"5": 4, "7": 8}, "atoms_without_their_four_usual_neighbours": {"P bonded to 3 In and 1 P": 4}}, "shortest_and_longest_bonds_ang": {"In–P": [2.49, 2.71], "P–P": [2.24, 2.24]}, "least_and_greatest_bond_angle_deg": [92, 133]}, "at_the_core": {"ang_from_the_core's_middle": 1.1, "side": "away from the extra half-plane (stretched)", "clean_site's_Voronoi_volume_percent_over_the_crystal's": 4.4, "clean_site's_neighbours": {"P": 4}, "electron's_potential_energy_at_the_clean_site_over_the_far_atoms'_eV": -0.52, "nearest_atoms": "4 P at 2.39–2.47 Å", "ang_off_its_site": 0.04, "host_atoms_that_moved_over_0.3_bonds": 0, "Lowdin_charge_e": 0.98, "moment_added_to_the_cell_muB": 4.0, "guest's_Hirshfeld_moment_muB": 3.37, "charge_correction_eV": 0.05, "atoms": ["Fe 0.00 0.00 0.00", "P -2.11 -0.90 -0.68", "P 1.45 -0.95 -1.68", "P 0.67 2.30 -0.46", "P -0.12 -0.95 2.28", "In -0.48 3.29 1.59", "In -3.46 0.00 1.30", "P 3.58 -1.02 -0.94", "In 0.55 -3.44 1.76", "P -2.16 -1.02 3.25", "P -3.00 2.53 1.48", "In -0.48 3.33 -2.53", "In -3.18 0.00 -2.79", "In 0.80 -3.42 -2.39", "In 1.45 0.01 4.07", "In 1.44 0.03 -4.15", "In -2.74 -3.39 -0.59", "In 3.10 3.28 -0.60", "P 0.85 2.51 3.73"]}, "in_the_perfect_crystal": {"nearest_atoms": "4 P at 2.38–2.39 Å", "ang_off_its_site": 0.0, "host_atoms_that_moved_over_0.3_bonds": 0, "Lowdin_charge_e": 0.98, "moment_added_to_the_cell_muB": 4.0, "guest's_Hirshfeld_moment_muB": 3.34, "charge_correction_eV": 0.05, "atoms": ["Fe 0.00 0.00 0.00", "P -2.25 -0.79 0.00", "P -0.01 2.38 0.00", "P 1.13 -0.80 -1.94", "P 1.13 -0.80 1.94", "In -2.38 -3.33 0.00", "In 2.35 3.36 0.00", "In 0.02 -0.02 -4.11", "In 0.02 -0.02 4.11", "In -3.57 -0.02 2.03", "In -1.18 3.37 2.04", "In -3.57 -0.02 -2.04", "In -1.17 3.37 -2.04", "In 3.55 -0.02 -2.08", "In 1.20 -3.34 -2.08", "In 1.20 -3.34 2.08", "In 3.55 -0.02 2.08"]}}, "run_times": ["r²SCAN relaxation of the host alone in the dipole's cell, with a search for lower electronic states, in our DFT code (576 atoms): 53 s on one H100.", "a search of a defect's sites and shapes, with the learned potential PET-OMat, 2 runs (576 atoms): 147 to 357 s each on 16 vCPUs (AMD EPYC).", "r²SCAN relaxation of the defect in the dipole's cell, with a search for lower electronic states, in our DFT code, 17 runs (576 atoms): 106 to 250 s each on one H100.", "relaxations with a learned potential, and not DFT, 7 runs (576 atoms): 6 to 9 s each on one shared H100.", "HSE06 single point of the defect in the dipole's cell, with a search for lower electronic states, in our DFT code, 4 runs (576 atoms): 552 to 799 s each on one H100.", "HSE06 single point of the host alone in the dipole's cell, with a search for lower electronic states, in our DFT code (576 atoms): 114 s on one H100.", "r²SCAN relaxation of carriers that the clean core traps, in the dipole's cell, with a search for lower electronic states, in our DFT code (576 atoms): 789 s on one H100.", "r²SCAN relaxation of carriers that the clean core traps, in the dipole's cell, with a search for lower electronic states, in our DFT code (576 atoms): 63 s on one H200.", "HSE06 single point of carriers that the clean core traps, in the dipole's cell, with a search for lower electronic states, in our DFT code (576 atoms): 121 s on one H100.", "dielectric-dependent r²SCAN hybrid single point of the defect in the dipole's cell, with a search for lower electronic states, in our DFT code (576 atoms): 561 s on one H100.", "dielectric-dependent r²SCAN hybrid single point of the host alone in the dipole's cell, with a search for lower electronic states, in our DFT code (576 atoms): 139 s on one H200.", "r²SCAN relaxation of the host alone in the perfect supercell, with a search for lower electronic states, in our DFT code (576 atoms): 46 s on one H100.", "r²SCAN relaxation of the defect in the perfect supercell, with a search for lower electronic states, in our DFT code, 3 runs (576 atoms): 129 to 169 s each on one H100.", "HSE06 single point of the defect in the perfect supercell, with a search for lower electronic states, in our DFT code, 2 runs (576 atoms): 873 to 941 s each on one H100.", "HSE06 single point of the host alone in the perfect supercell, with a search for lower electronic states, in our DFT code (576 atoms): 111 s on one H200.", "dielectric-dependent r²SCAN hybrid single point of the defect in the perfect supercell, with a search for lower electronic states, in our DFT code (576 atoms): 758 s on one H100.", "dielectric-dependent r²SCAN hybrid single point of the host alone in the perfect supercell, with a search for lower electronic states, in our DFT code (576 atoms): 148 s on one H200."]}